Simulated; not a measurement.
{"pair": "B–V", "atomic_numbers": [5, 23], "series": ["Short-range repulsion between B and another atom", "Short-range repulsion between V and another atom"], "about": "The energy of two neutral atoms as they're pushed together, over that of the separate atoms in the same method. It sets how an ion scatters and slows in plasma etching, sputtering and implantation. Each value is that of the lowest electronic state found with the nuclei at rest. A real collision can be too fast to stay in that state, and can eject electrons, and in a solid the neighbours change the last few eV.", "method": "All-electron calculations in PySCF, spin-unrestricted, with scalar relativity (spin-free X2C), Gaussian nuclei, density fitting and no spin–orbit coupling. The basis is Dyall's uncontracted all-electron triple-zeta one, to which we added even-tempered diffuse functions, and d and f functions in its gaps. It has no counterpoise correction. Of the functionals, r²SCAN is the main one, and only ωB97M-V has a term for dispersion.", "search": "At each distance r²SCAN searched the spins and the numbers of filled σ, π, δ and φ orbitals, in the like double-zeta basis, with real orbitals and the symmetry C2v. It moved one electron at a time, tried the neighbouring distances' configurations and orbitals, and tried opposite spins on the two atoms. The other methods ranked up to twelve of its configurations within 2 eV of its lowest, in that basis. Its own lowest few and each of theirs were then run in the triple-zeta basis, where each method gives its lowest. They all start from r²SCAN's orbitals, so they can miss a state that it puts higher or lacks, as where Hartree–Fock would part the two spins further, or slide into another of the same symmetry. No solution's stability was tested, so one may be a saddle point, and too high. For each free atom, up to eight within 2 eV were run in every method. A d-block atom was also run from every high-spin filling of its s and d orbitals, and of their hybrids. Under about 100 eV, Hartree–Fock then made a like search of its own for the pair, and gives the lower of its two results. MP2 and CCSD(T) weren't run on that search's states.", "correlated_methods": "CCSD(T) is unrestricted MP2 in the triple-zeta basis, plus the difference between CCSD(T) and MP2 in the double-zeta one, without its highest empty orbitals. For the pair it's the lowest over the configurations that are lowest in r²SCAN, ωB97M-V or MP2. A run with an amplitude over 0.6 has broken down, and isn't counted, for the pair or for an atom. CCSD(T) also needs the same Hartree–Fock determinant in both bases. So under 100 eV it isn't given where a jump in the difference between their MP2 correlation energies suggests otherwise, as at about 0.2% of points. MP2 and CCSD(T) correlate all 28 electrons.", "formulas": "ZBL, Kr–C and Molière aren't calculations of this pair. They're the general screened Coulomb formulas that simulators of sputtering and implantation use, with the last two on Firsov's screening length, as in SDTrimSP's manual (Mutzke et al., report IPP 2019-02).", "numerical_checks": "A sample of 89 pairs was searched again, about twice as widely. Atoms with open d shells are the hardest to search, and there is one such atom in 39 of those pairs, and two in 14. Of the sample's 1845 distances, the second search was over 0.05 eV lower at 5 (at worst by 0.08 eV, for Mg–La at 2.2 Å, or 4% of its energy of 2.11 eV), and the first at 4 (at worst by 0.12 eV, for Br–Zr at 2 Å, or 7.1% of its energy of -1.67 eV). At 24 test geometries of 12 pairs, a much finer grid, exact integrals on the same density, and dropping fewer nearly dependent functions each moved r²SCAN's repulsion by at most 0.004 eV, and at most 0.7%.", "lab_check": "This sort of pair hasn't been checked against measurements, which we have only for pairs of noble gases. Pairs of noble gases missed our check against 26 curves of 14 pairs, which were fitted to the scattering of fast beams between 1954 and 1974, and mostly come from one review (Leonas, Sov. Phys. Usp. 15, 266 (1973)). At the middles of those curves, from 0.4 to 78 eV, r²SCAN's closest approach is off by a mean 5.4% (the mark was 5%, the signed mean is +3.7% and the worst 13%), CCSD(T)'s by 5.4% and the ZBL formula's by 9.7%. In its changes between pairs, of a mean 0.61 Å, r²SCAN is off by 21% (the mark was a third), with the right sign in 219 of the 222 over 0.1 Å.", "doubts": ["CCSD(T) puts the free V atom's configuration that is lowest in r²SCAN 0.3 eV over another. So the two methods' curves end in unlike atoms, and r²SCAN's last few eV are less sure, as are the formulas' errors against them.", "Some of these results are doubtful; see the notes after them."], "free_atoms_in_r²SCAN": {"B": {"spin": 1, "highest_filled_level_eV": -4.58}, "V": {"spin": 5, "highest_filled_level_eV": -2.8, "spin_in_other_methods": {"ωB97M-V": 3, "Hartree–Fock": 3, "CCSD(T)": 3}}}, "energies_eV": [{"distance_Å": 0.1, "r²SCAN": 8467.3, "LDA": 8460.2, "PBE0": 8466.8, "ωB97M-V": 8468.6, "Hartree–Fock": 8475.7, "MP2": 8465.9, "CCSD(T)": 8468.8, "ZBL": 8280.9, "Kr–C": 8542.8, "Molière": 8154.3}, {"distance_Å": 0.125, "r²SCAN": 5947.0, "LDA": 5939.3, "PBE0": 5946.1, "ωB97M-V": 5947.7, "Hartree–Fock": 5954.8, "MP2": 5946.4, "CCSD(T)": 5948.3, "ZBL": 5775.2, "Kr–C": 5970.1, "Molière": 5709.8}, {"distance_Å": 0.15, "r²SCAN": 4387.1, "LDA": 4379.2, "PBE0": 4386.4, "ωB97M-V": 4388.0, "Hartree–Fock": 4395.2, "MP2": 4387.2, "CCSD(T)": 4389.0, "ZBL": 4227.0, "Kr–C": 4384.1, "Molière": 4199.0}, {"distance_Å": 0.2, "r²SCAN": 2588.1, "LDA": 2581.1, "PBE0": 2587.6, "ωB97M-V": 2588.9, "Hartree–Fock": 2595.3, "MP2": 2588.4, "CCSD(T)": 2589.9, "ZBL": 2485.6, "Kr–C": 2606.7, "Molière": 2505.9}, {"distance_Å": 0.25, "r²SCAN": 1622.5, "LDA": 1616.5, "PBE0": 1622.1, "ωB97M-V": 1623.0, "Hartree–Fock": 1628.2, "MP2": 1622.1, "CCSD(T)": 1623.4, "ZBL": 1584.4, "Kr–C": 1687.4, "Molière": 1635.6}, {"distance_Å": 0.3, "r²SCAN": 1066.6, "LDA": 1061.3, "PBE0": 1066.3, "ωB97M-V": 1067.0, "Hartree–Fock": 1071.6, "MP2": 1065.8, "CCSD(T)": 1067.2, "ZBL": 1065.5, "Kr–C": 1154.3, "Molière": 1135.4}, {"distance_Å": 0.35, "r²SCAN": 733.3, "LDA": 728.3, "PBE0": 733.0, "ωB97M-V": 733.6, "Hartree–Fock": 738.1, "MP2": 732.4, "CCSD(T)": 733.8, "ZBL": 745.1, "Kr–C": 820.9, "Molière": 824.3}, {"distance_Å": 0.4, "r²SCAN": 525.2, "LDA": 520.4, "PBE0": 525.0, "ωB97M-V": 525.6, "Hartree–Fock": 530.0, "MP2": 524.4, "CCSD(T)": 525.8, "ZBL": 537.2, "Kr–C": 600.9, "Molière": 618.9}, {"distance_Å": 0.45, "r²SCAN": 388.9, "LDA": 384.4, "PBE0": 388.7, "ωB97M-V": 389.3, "Hartree–Fock": 393.9, "MP2": 388.2, "CCSD(T)": 389.7, "ZBL": 396.9, "Kr–C": 449.8, "Molière": 476.7}, {"distance_Å": 0.5, "r²SCAN": 293.9, "LDA": 289.8, "PBE0": 293.8, "ωB97M-V": 294.4, "Hartree–Fock": 299.2, "MP2": 293.6, "CCSD(T)": 295.0, "ZBL": 299.3, "Kr–C": 343.0, "Molière": 374.5}, {"distance_Å": 0.6, "r²SCAN": 169.3, "LDA": 165.7, "PBE0": 169.3, "ωB97M-V": 169.6, "Hartree–Fock": 174.1, "MP2": 169.1, "CCSD(T)": 170.5, "ZBL": 178.7, "Kr–C": 208.3, "Molière": 241.2}, {"distance_Å": 0.7, "r²SCAN": 95.54, "LDA": 92.34, "PBE0": 95.47, "ωB97M-V": 95.66, "Hartree–Fock": 99.65, "MP2": 95.23, "CCSD(T)": 96.54, "ZBL": 112.2, "Kr–C": 132.5, "Molière": 161.6}, {"distance_Å": 0.8, "r²SCAN": 53.67, "LDA": 50.78, "PBE0": 53.62, "ωB97M-V": 53.69, "Hartree–Fock": 57.55, "MP2": 53.29, "CCSD(T)": 54.53, "ZBL": 73.23, "Kr–C": 87.34, "Molière": 111.1}, {"distance_Å": 0.9, "r²SCAN": 30.44, "LDA": 28.08, "PBE0": 30.55, "ωB97M-V": 30.52, "Hartree–Fock": 34.55, "MP2": 30.32, "CCSD(T)": 31.42, "ZBL": 49.2, "Kr–C": 59.27, "Molière": 77.88}, {"distance_Å": 1.0, "r²SCAN": 17.11, "LDA": 15.11, "PBE0": 17.22, "ωB97M-V": 17.18, "Hartree–Fock": 21.42, "MP2": 16.82, "CCSD(T)": 17.9, "ZBL": 33.84, "Kr–C": 41.17, "Molière": 55.33}, {"distance_Å": 1.1, "r²SCAN": 9.452, "LDA": 7.704, "PBE0": 9.575, "ωB97M-V": 9.524, "Hartree–Fock": 13.69, "MP2": 9.047, "CCSD(T)": 10.13, "ZBL": 23.72, "Kr–C": 29.14, "Molière": 39.74}, {"distance_Å": 1.2, "r²SCAN": 4.903, "LDA": 3.341, "PBE0": 5.07, "ωB97M-V": 5.029, "Hartree–Fock": 9.191, "MP2": 4.405, "CCSD(T)": 5.521, "ZBL": 16.9, "Kr–C": 20.95, "Molière": 28.79}, {"distance_Å": 1.3, "r²SCAN": 2.083, "LDA": 0.537, "PBE0": 2.3, "ωB97M-V": 2.281, "Hartree–Fock": 6.398, "MP2": 1.307, "CCSD(T)": 2.565, "ZBL": 12.21, "Kr–C": 15.26, "Molière": 21.0}, {"distance_Å": 1.4, "r²SCAN": 0.316, "LDA": -1.111, "PBE0": 0.571, "ωB97M-V": 0.578, "Hartree–Fock": 4.5, "MP2": -0.586, "CCSD(T)": 0.817, "ZBL": 8.938, "Kr–C": 11.23, "Molière": 15.42}, {"distance_Å": 1.5, "r²SCAN": -0.738, "LDA": -2.126, "PBE0": -0.456, "ωB97M-V": -0.421, "Hartree–Fock": 3.117, "MP2": -1.769, "CCSD(T)": -0.181, "ZBL": 6.617, "Kr–C": 8.332, "Molière": 11.38}, {"distance_Å": 1.6, "r²SCAN": -1.293, "LDA": -2.632, "PBE0": -0.994, "ωB97M-V": -0.922, "Hartree–Fock": 1.916, "MP2": -2.206, "CCSD(T)": -0.733, "ZBL": 4.95, "Kr–C": 6.228, "Molière": 8.43}], "closest_approach": {"about": "The turning point of a head-on collision with that energy in the centre-of-mass frame, by interpolating each method's energies.", "values": [{"energy_eV": 1, "distance_Å": {"r²SCAN": 1.355, "LDA": 1.279, "PBE0": 1.37, "ωB97M-V": 1.37, "MP2": 1.313, "CCSD(T)": 1.387, "ZBL": 2.219, "Kr–C": 2.269, "Molière": 2.344}, "formulas'_errors_in_%_of_r²SCAN's_distance": {"ZBL": 63.8, "Kr–C": 67.4, "Molière": 73.0}, "of_the_methods_but_Hartree–Fock": {"spread_in_%_of_r²SCAN's_distance": 7.9, "against_ZBL": "all stop the atoms closer together"}}, {"energy_eV": 3, "distance_Å": {"r²SCAN": 1.262, "LDA": 1.21, "PBE0": 1.27, "ωB97M-V": 1.269, "Hartree–Fock": 1.509, "MP2": 1.24, "CCSD(T)": 1.282, "ZBL": 1.781, "Kr–C": 1.86, "Molière": 1.954}, "formulas'_errors_in_%_of_r²SCAN's_distance": {"ZBL": 41.1, "Kr–C": 47.4, "Molière": 54.9}, "of_the_methods_but_Hartree–Fock": {"spread_in_%_of_r²SCAN's_distance": 5.7, "against_ZBL": "all stop the atoms closer together"}}, {"energy_eV": 10, "distance_Å": {"r²SCAN": 1.091, "LDA": 1.063, "PBE0": 1.093, "ωB97M-V": 1.092, "Hartree–Fock": 1.178, "MP2": 1.084, "CCSD(T)": 1.102, "ZBL": 1.364, "Kr–C": 1.438, "Molière": 1.543}, "formulas'_errors_in_%_of_r²SCAN's_distance": {"ZBL": 25.0, "Kr–C": 31.9, "Molière": 41.4}, "of_the_methods_but_Hartree–Fock": {"spread_in_%_of_r²SCAN's_distance": 3.6, "against_ZBL": "all stop the atoms closer together"}}, {"energy_eV": 30, "distance_Å": {"r²SCAN": 0.903, "LDA": 0.889, "PBE0": 0.903, "ωB97M-V": 0.903, "Hartree–Fock": 0.929, "MP2": 0.902, "CCSD(T)": 0.908, "ZBL": 1.033, "Kr–C": 1.091, "Molière": 1.187}, "formulas'_errors_in_%_of_r²SCAN's_distance": {"ZBL": 14.5, "Kr–C": 20.9, "Molière": 31.5}, "of_the_methods_but_Hartree–Fock": {"spread_in_%_of_r²SCAN's_distance": 2.1, "against_ZBL": "all stop the atoms closer together"}}, {"energy_eV": 100, "distance_Å": {"r²SCAN": 0.692, "LDA": 0.686, "PBE0": 0.692, "ωB97M-V": 0.692, "Hartree–Fock": 0.699, "MP2": 0.692, "CCSD(T)": 0.694, "ZBL": 0.726, "Kr–C": 0.767, "Molière": 0.829}, "formulas'_errors_in_%_of_r²SCAN's_distance": {"ZBL": 5.0, "Kr–C": 10.8, "Molière": 19.8}, "of_the_methods_but_Hartree–Fock": {"spread_in_%_of_r²SCAN's_distance": 1.1, "against_ZBL": "all stop the atoms closer together"}}, {"energy_eV": 300, "distance_Å": {"r²SCAN": 0.4964, "LDA": 0.4939, "PBE0": 0.4963, "ωB97M-V": 0.4966, "Hartree–Fock": 0.4995, "MP2": 0.4961, "CCSD(T)": 0.497, "ZBL": 0.4996, "Kr–C": 0.526, "Molière": 0.549}, "formulas'_errors_in_%_of_r²SCAN's_distance": {"ZBL": 0.6, "Kr–C": 5.9, "Molière": 10.6}, "of_the_methods_but_Hartree–Fock": {"spread_in_%_of_r²SCAN's_distance": 0.6, "against_ZBL": "all stop the atoms closer together"}}, {"energy_eV": 1000, "distance_Å": {"r²SCAN": 0.3082, "LDA": 0.3076, "PBE0": 0.3082, "ωB97M-V": 0.3083, "Hartree–Fock": 0.3089, "MP2": 0.3081, "CCSD(T)": 0.3083, "ZBL": 0.3085, "Kr–C": 0.3205, "Molière": 0.3191}, "formulas'_errors_in_%_of_r²SCAN's_distance": {"ZBL": 0.1, "Kr–C": 4.0, "Molière": 3.5}, "of_the_methods_but_Hartree–Fock": {"spread_in_%_of_r²SCAN's_distance": 0.2, "against_ZBL": "all stop the atoms closer together"}}, {"energy_eV": 3000, "distance_Å": {"r²SCAN": 0.1852, "LDA": 0.185, "PBE0": 0.1852, "ωB97M-V": 0.1852, "Hartree–Fock": 0.1854, "MP2": 0.1852, "CCSD(T)": 0.1853, "ZBL": 0.1812, "Kr–C": 0.1855, "Molière": 0.1814}, "formulas'_errors_in_%_of_r²SCAN's_distance": {"ZBL": -2.2, "Kr–C": 0.1, "Molière": -2.1}, "of_the_methods_but_Hartree–Fock": {"spread_in_%_of_r²SCAN's_distance": 0.2, "against_ZBL": "all stop the atoms farther apart"}}]}, "momentum_transfer_cross_section": {"about": "The classical scattering integral of 1 − cos θ over the impact area, at that energy in the centre-of-mass frame, by our own quadrature. A calculated curve counts only where it's positive, so the pair's attraction is left out. The nuclear stopping is the energy that the moving atom loses to one at rest, integrated over the impact area, and so is that area times half its loss in a head-on collision. It's for the elements' mean masses, and leaves out electronic stopping.", "values": [{"energy_eV": 100, "area_Å²": {"r²SCAN": 1.8, "LDA": 1.77, "PBE0": 1.8, "ωB97M-V": 1.8, "MP2": 1.8, "CCSD(T)": 1.81, "ZBL": 2.09, "Kr–C": 2.34, "Molière": 2.77}, "formulas'_errors_in_%_of_r²SCAN's_area": {"ZBL": 16.3, "Kr–C": 29.9, "Molière": 53.8}, "nuclear_stopping": {"B on V": {"energy_in_the_laboratory_eV": 121, "eV_Å²": {"r²SCAN": 63.0, "ZBL": 73.3}}, "V on B": {"energy_in_the_laboratory_eV": 571, "eV_Å²": {"r²SCAN": 297.0, "ZBL": 345.0}}}}, {"energy_eV": 300, "area_Å²": {"r²SCAN": 1.01, "LDA": 0.997, "PBE0": 1.01, "ωB97M-V": 1.01, "MP2": 1.01, "CCSD(T)": 1.01, "ZBL": 1.04, "Kr–C": 1.15, "Molière": 1.31}, "formulas'_errors_in_%_of_r²SCAN's_area": {"ZBL": 3.0, "Kr–C": 14.6, "Molière": 30.2}, "nuclear_stopping": {"B on V": {"energy_in_the_laboratory_eV": 364, "eV_Å²": {"r²SCAN": 106.0, "ZBL": 109.0}}, "V on B": {"energy_in_the_laboratory_eV": 1714, "eV_Å²": {"r²SCAN": 499.0, "ZBL": 514.0}}}}, {"energy_eV": 1000, "area_Å²": {"r²SCAN": 0.422, "LDA": 0.42, "PBE0": 0.422, "ωB97M-V": 0.423, "MP2": 0.422, "CCSD(T)": 0.423, "ZBL": 0.425, "Kr–C": 0.465, "Molière": 0.482}, "formulas'_errors_in_%_of_r²SCAN's_area": {"ZBL": 0.6, "Kr–C": 10.1, "Molière": 14.2}, "nuclear_stopping": {"B on V": {"energy_in_the_laboratory_eV": 1212, "eV_Å²": {"r²SCAN": 148.0, "ZBL": 149.0}}, "V on B": {"energy_in_the_laboratory_eV": 5712, "eV_Å²": {"r²SCAN": 697.0, "ZBL": 701.0}}}}, {"energy_eV": 3000, "area_Å²": {"r²SCAN": 0.166, "LDA": 0.165, "PBE0": 0.166, "ωB97M-V": 0.166, "MP2": 0.166, "CCSD(T)": 0.166, "ZBL": 0.162, "Kr–C": 0.172, "Molière": 0.168}, "formulas'_errors_in_%_of_r²SCAN's_area": {"ZBL": -2.6, "Kr–C": 3.7, "Molière": 1.3}, "nuclear_stopping": {"B on V": {"energy_in_the_laboratory_eV": 3637, "eV_Å²": {"r²SCAN": 174.0, "ZBL": 170.0}}, "V on B": {"energy_in_the_laboratory_eV": 17137, "eV_Å²": {"r²SCAN": 821.0, "ZBL": 800.0}}}}]}, "electronic_states": {"about": "In r²SCAN. The screening is the energy as a share of the bare nuclei's repulsion. The spin is the excess of electrons with one spin over those with the other, or 2S. Where S² is well over S(S + 1), the determinant mixes several spin states, and its spin needn't be the true ground state's. Other methods' spins are given where their lowest configuration's differs. A dipole is positive if the second atom's end is. The next configuration's energy is over the lowest's, and is given only where one that was run lies within 1 eV. It has to differ in its numbers of σ, π, δ or φ electrons, or of doubly filled orbitals.", "values": [{"distance_Å": 0.1, "screening": 0.511, "electrons": "13 σ, 12 π, 3 δ", "spin": 2, "S²": 2.0, "highest_filled_level_eV": -2.48, "dipole_D": 1.85, "spin_in_other_methods": {"Hartree–Fock": 0}, "next_configuration_eV": 0.56, "starts_tried": 22}, {"distance_Å": 0.125, "screening": 0.449, "electrons": "14 σ, 12 π, 2 δ", "spin": 0, "S²": 1.0, "highest_filled_level_eV": -4.7, "dipole_D": 3.2, "spin_in_other_methods": {"LDA": 2, "PBE0": 2, "ωB97M-V": 2, "Hartree–Fock": 2, "MP2": 2, "CCSD(T)": 2}, "next_configuration_eV": 0.25, "starts_tried": 16}, {"distance_Å": 0.15, "screening": 0.397, "electrons": "14 σ, 12 π, 2 δ", "spin": 0, "S²": 1.0, "highest_filled_level_eV": -4.74, "dipole_D": 3.15, "spin_in_other_methods": {"LDA": 2, "PBE0": 2, "ωB97M-V": 2, "Hartree–Fock": 2, "MP2": 2, "CCSD(T)": 2}, "next_configuration_eV": 0.76, "starts_tried": 14}, {"distance_Å": 0.2, "screening": 0.313, "electrons": "14 σ, 12 π, 2 δ", "spin": 0, "S²": 1.0, "highest_filled_level_eV": -4.8, "dipole_D": 2.9, "spin_in_other_methods": {"LDA": 2, "PBE0": 2, "ωB97M-V": 2, "Hartree–Fock": 2, "MP2": 2, "CCSD(T)": 2}, "starts_tried": 13}, {"distance_Å": 0.25, "screening": 0.245, "electrons": "14 σ, 12 π, 2 δ", "spin": 0, "S²": 1.0, "highest_filled_level_eV": -4.81, "dipole_D": 2.61, "spin_in_other_methods": {"LDA": 2, "PBE0": 2, "ωB97M-V": 2, "Hartree–Fock": 2, "MP2": 2, "CCSD(T)": 2}, "starts_tried": 13}, {"distance_Å": 0.3, "screening": 0.193, "electrons": "14 σ, 12 π, 2 δ", "spin": 0, "S²": 1.0, "highest_filled_level_eV": -4.82, "dipole_D": 2.34, "spin_in_other_methods": {"LDA": 2, "PBE0": 2, "ωB97M-V": 2, "Hartree–Fock": 2, "MP2": 2, "CCSD(T)": 2}, "starts_tried": 12}, {"distance_Å": 0.35, "screening": 0.155, "electrons": "14 σ, 12 π, 2 δ", "spin": 0, "S²": 1.0, "highest_filled_level_eV": -4.75, "dipole_D": 2.04, "spin_in_other_methods": {"LDA": 2, "PBE0": 2, "ωB97M-V": 2, "Hartree–Fock": 2, "MP2": 2, "CCSD(T)": 2}, "starts_tried": 14}, {"distance_Å": 0.4, "screening": 0.127, "electrons": "14 σ, 12 π, 2 δ", "spin": 0, "S²": 1.0, "highest_filled_level_eV": -3.61, "dipole_D": 1.71, "spin_in_other_methods": {"LDA": 2, "PBE0": 2, "ωB97M-V": 2, "Hartree–Fock": 2, "MP2": 2, "CCSD(T)": 2}, "starts_tried": 15}, {"distance_Å": 0.45, "screening": 0.106, "electrons": "14 σ, 12 π, 2 δ", "spin": 0, "S²": 1.0, "highest_filled_level_eV": -2.67, "dipole_D": 1.47, "spin_in_other_methods": {"LDA": 2, "PBE0": 2, "ωB97M-V": 2, "Hartree–Fock": 2, "MP2": 2, "CCSD(T)": 2}, "next_configuration_eV": 0.98, "starts_tried": 16}, {"distance_Å": 0.5, "screening": 0.0888, "electrons": "14 σ, 12 π, 2 δ", "spin": 0, "S²": 1.0, "highest_filled_level_eV": -2.04, "dipole_D": 1.44, "spin_in_other_methods": {"LDA": 2, "PBE0": 2, "ωB97M-V": 2, "Hartree–Fock": 2, "MP2": 2, "CCSD(T)": 2}, "next_configuration_eV": 0.92, "starts_tried": 15}, {"distance_Å": 0.6, "screening": 0.0614, "electrons": "14 σ, 12 π, 2 δ", "spin": 0, "S²": 1.0, "highest_filled_level_eV": -1.53, "dipole_D": 1.81, "spin_in_other_methods": {"LDA": 2, "PBE0": 2, "ωB97M-V": 2, "Hartree–Fock": 2, "MP2": 2, "CCSD(T)": 2}, "next_configuration_eV": 0.86, "starts_tried": 16}, {"distance_Å": 0.7, "screening": 0.0404, "electrons": "14 σ, 12 π, 2 δ", "spin": 0, "S²": 1.0, "highest_filled_level_eV": -1.55, "dipole_D": 2.42, "spin_in_other_methods": {"LDA": 2, "PBE0": 2, "ωB97M-V": 2, "Hartree–Fock": 2, "MP2": 2, "CCSD(T)": 2}, "next_configuration_eV": 0.49, "starts_tried": 16}, {"distance_Å": 0.8, "screening": 0.0259, "electrons": "14 σ, 12 π, 2 δ", "spin": 0, "S²": 1.0, "highest_filled_level_eV": -1.78, "dipole_D": 3.1, "spin_in_other_methods": {"LDA": 2, "PBE0": 2, "ωB97M-V": 2, "Hartree–Fock": 2, "MP2": 2, "CCSD(T)": 2}, "next_configuration_eV": 0.25, "starts_tried": 16}, {"distance_Å": 0.9, "screening": 0.0165, "electrons": "15 σ, 12 π, 1 δ", "spin": 2, "S²": 2.02, "highest_filled_level_eV": -3.35, "dipole_D": 0.01, "next_configuration_eV": 0.3, "starts_tried": 17}, {"distance_Å": 1.0, "screening": 0.0103, "electrons": "15 σ, 12 π, 1 δ", "spin": 2, "S²": 2.02, "highest_filled_level_eV": -3.96, "dipole_D": 2.66, "starts_tried": 15}, {"distance_Å": 1.1, "screening": 0.00628, "electrons": "15 σ, 12 π, 1 δ", "spin": 2, "S²": 2.02, "highest_filled_level_eV": -3.82, "dipole_D": 4.09, "starts_tried": 17}, {"distance_Å": 1.2, "screening": 0.00355, "electrons": "15 σ, 12 π, 1 δ", "spin": 2, "S²": 2.02, "highest_filled_level_eV": -3.78, "dipole_D": 4.75, "spin_in_other_methods": {"MP2": 0}, "next_configuration_eV": 0.81, "starts_tried": 16}, {"distance_Å": 1.3, "screening": 0.00164, "electrons": "15 σ, 12 π, 1 δ", "spin": 2, "S²": 2.02, "highest_filled_level_eV": -3.75, "dipole_D": 5.09, "spin_in_other_methods": {"LDA": 0, "MP2": 0, "CCSD(T)": 0}, "next_configuration_eV": 0.7, "starts_tried": 17}, {"distance_Å": 1.4, "screening": 0.000268, "electrons": "15 σ, 12 π, 1 δ", "spin": 2, "S²": 2.02, "highest_filled_level_eV": -3.76, "dipole_D": 5.35, "spin_in_other_methods": {"MP2": 0, "CCSD(T)": 0}, "next_configuration_eV": 0.79, "starts_tried": 17}, {"distance_Å": 1.5, "screening": -0.000668, "electrons": "15 σ, 12 π, 1 δ", "spin": 2, "S²": 2.04, "highest_filled_level_eV": -3.83, "dipole_D": 5.64, "spin_in_other_methods": {"Hartree–Fock": 4, "MP2": 0}, "next_configuration_eV": 0.55, "starts_tried": 16}, {"distance_Å": 1.6, "screening": -0.00125, "electrons": "15 σ, 12 π, 1 δ", "spin": 2, "S²": 2.1, "highest_filled_level_eV": -3.7, "dipole_D": 5.93, "spin_in_other_methods": {"Hartree–Fock": 6, "MP2": 0}, "next_configuration_eV": 0.03, "starts_tried": 23}]}, "convergence_with_the_basis": [{"distance_Å": 0.2, "r²SCAN_eV": {"double_zeta": 2594.1, "triple_zeta": 2588.1, "quadruple_zeta": 2587.7}, "triple_over_quadruple_in_%": 0.0}, {"distance_Å": 0.5, "r²SCAN_eV": {"double_zeta": 298.3, "triple_zeta": 293.9, "quadruple_zeta": 293.8}, "triple_over_quadruple_in_%": 0.1}, {"distance_Å": 0.9, "r²SCAN_eV": {"double_zeta": 30.92, "triple_zeta": 30.44, "quadruple_zeta": 30.4}, "triple_over_quadruple_in_%": 0.2}, {"distance_Å": 1.3, "r²SCAN_eV": {"double_zeta": 2.174, "triple_zeta": 2.083, "quadruple_zeta": 2.069}, "triple_over_quadruple_in_%": 0.7}], "against_VASP": {"about": "How close VASP's PAW files can come. These are other runs than those above: r²SCAN without spin and with Fermi smearing of 0.3 eV, for the pair and its atoms, so that both codes treat spin and occupations alike. The values are free energies. VASP had its PBE-made files, a cubic box of 11 Å and the stated cutoff. Its error is against PySCF with all electrons, and includes those of its frozen cores, its overlapping spheres, its cutoff and its box, and that of PySCF's basis. The box's reached 3.5% in tests with Cs, at 3 eV. VASP's error is given as a percentage only where the all-electron repulsion is over 3 eV. A null is a run that didn't converge or finish, as VASP's may not where its spheres overlap far.", "values": [{"distance_Å": 0.6, "all_electrons_eV": 167.3, "VASP_eV": {"B and V at 400 eV": 102.0, "B and V_pv at 400 eV": 170.5, "B_h_GW and V_sv_GW at 900 eV": 126.8}, "error_in_%": {"B and V at 400 eV": -39.1, "B and V_pv at 400 eV": 1.9, "B_h_GW and V_sv_GW at 900 eV": -24.2}}, {"distance_Å": 0.7, "all_electrons_eV": 93.39, "VASP_eV": {"B and V at 400 eV": 65.43, "B and V_pv at 400 eV": 99.04, "B_h_GW and V_sv_GW at 900 eV": 75.06}, "error_in_%": {"B and V at 400 eV": -29.9, "B and V_pv at 400 eV": 6.1, "B_h_GW and V_sv_GW at 900 eV": -19.6}}, {"distance_Å": 0.8, "all_electrons_eV": 51.46, "VASP_eV": {"B and V at 400 eV": 42.03, "B and V_pv at 400 eV": 56.35, "B_h_GW and V_sv_GW at 900 eV": 45.31}, "error_in_%": {"B and V at 400 eV": -18.3, "B and V_pv at 400 eV": 9.5, "B_h_GW and V_sv_GW at 900 eV": -11.9}}, {"distance_Å": 0.9, "all_electrons_eV": 28.45, "VASP_eV": {"B and V at 400 eV": 26.4, "B and V_pv at 400 eV": 31.23, "B_h_GW and V_sv_GW at 900 eV": 26.52}, "error_in_%": {"B and V at 400 eV": -7.2, "B and V_pv at 400 eV": 9.8, "B_h_GW and V_sv_GW at 900 eV": -6.8}}, {"distance_Å": 1.0, "all_electrons_eV": 15.5, "VASP_eV": {"B and V at 400 eV": 15.76, "B and V_pv at 400 eV": 16.77, "B_h_GW and V_sv_GW at 900 eV": 14.87}, "error_in_%": {"B and V at 400 eV": 1.6, "B and V_pv at 400 eV": 8.2, "B_h_GW and V_sv_GW at 900 eV": -4.1}}, {"distance_Å": 1.1, "all_electrons_eV": 7.75, "VASP_eV": {"B and V at 400 eV": 8.577, "B and V_pv at 400 eV": 8.494, "B_h_GW and V_sv_GW at 900 eV": 7.579}, "error_in_%": {"B and V at 400 eV": 10.7, "B and V_pv at 400 eV": 9.6, "B_h_GW and V_sv_GW at 900 eV": -2.2}}, {"distance_Å": 1.2, "all_electrons_eV": 2.992, "VASP_eV": {"B and V at 400 eV": 3.834, "B and V_pv at 400 eV": 3.591, "B_h_GW and V_sv_GW at 900 eV": 2.953}}, {"distance_Å": 1.3, "all_electrons_eV": 0.057, "VASP_eV": {"B and V at 400 eV": 0.742, "B and V_pv at 400 eV": 0.525, "B_h_GW and V_sv_GW at 900 eV": 0.042}}, {"distance_Å": 1.4, "all_electrons_eV": -1.733, "VASP_eV": {"B and V at 400 eV": -1.246, "B and V_pv at 400 eV": -1.429, "B_h_GW and V_sv_GW at 900 eV": -1.742}}, {"distance_Å": 1.5, "all_electrons_eV": -2.786, "VASP_eV": {"B and V at 400 eV": -2.48, "B and V_pv at 400 eV": -2.606, "B_h_GW and V_sv_GW at 900 eV": -2.789}}, {"distance_Å": 1.6, "all_electrons_eV": -3.354, "VASP_eV": {"B and V at 400 eV": -3.184, "B and V_pv at 400 eV": -3.243, "B_h_GW and V_sv_GW at 900 eV": -3.352}}, {"distance_Å": 1.8, "all_electrons_eV": -3.64, "VASP_eV": {"B and V at 400 eV": -3.602, "B and V_pv at 400 eV": -3.583, "B_h_GW and V_sv_GW at 900 eV": -3.633}}]}, "notes_on_the_results": {"doubts": ["At 0.9 Å a coupled-cluster amplitude is over 0.25, so one determinant describes the pair poorly, and MP2 and CCSD(T) are less sure there.", "At 1.5 Å MP2 is over 1.5 eV and over 10% from CCSD(T), so its second order isn't enough there."]}, "run_times": ["a free atom's levels in PySCF, in r²SCAN and then Hartree–Fock, to choose its frozen core, 2 runs (1 atoms): 2 to 5 s each on 16 vCPUs (AMD EPYC).", "all-electron runs of a free atom in PySCF: a search of its configurations in r²SCAN, and then LDA, PBE0, ωB97M-V, Hartree–Fock, MP2 and CCSD(T), 2 runs (1 atoms): 6 to 315 s each on 16 vCPUs (AMD EPYC).", "all-electron runs of the pair at each distance in PySCF: a search of its configurations in r²SCAN, and then LDA, PBE0, ωB97M-V, Hartree–Fock, MP2 and CCSD(T) (2 atoms): 4,159 s on 16 vCPUs (AMD EPYC).", "a search of the pair's configurations, in all-electron Hartree–Fock in PySCF (2 atoms): 351 s on 16 vCPUs (AMD EPYC).", "all-electron runs of a free atom in PySCF, from each high-spin filling of its s and d orbitals: r²SCAN, LDA, PBE0, ωB97M-V, Hartree–Fock, MP2 and CCSD(T) (1 atoms): 146 s on 16 vCPUs (AMD EPYC).", "all-electron r²SCAN single points without spin in PySCF, of the pair and its atoms (2 atoms): 51 s on 16 vCPUs (AMD EPYC)."]}